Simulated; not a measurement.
{"series": "H that leaves one passivated site, to end in a nearby bond (at H137, a dangling bond on Si, backed by three Si) in a stack of SiO₂ on Si(001), by the charge", "what_changes": "the charge", "about": "These values are gathered from the members' own records, and the series may have further members that aren't given here. A pair of members is compared in the methods that have both. The methods disagree on it if two put it in opposite orders, each by more than any stated margin, and it's otherwise too close to tell if one is within that margin. Signs are counted likewise. A percentage is null where the mean size is within the margin. Agreement between methods doesn't show that they're right.", "quantities": [{"quantity": "the reverse barrier, in eV", "methods_and_checks": [{"for": ["no added charge"], "about": "Plane-wave PAW DFT, with waves that fade out about a cutoff of 510 eV and end at 561, the one k-point (¼, ¼, ¼) and 0.01 eV of Gaussian smearing. A learned potential proposed each route, and r²SCAN and HSE06 each relaxed its ends and its elastic band, unless a member's note says otherwise. The other hybrids are single points on HSE06's path, and the other functionals on r²SCAN's. Each member has its own lowest route, so the partner atoms can differ, as well as what the series changes. A route has a start and an end. Each is this route's own local minimum, with the reactants or the products side by side, and their lowest form can lie well under it. Against 10 measured activation energies of H₂'s reaction with dangling bonds and of the H's loss, with zero-point terms, HSE06 was 0.35 eV off on average (16% of their size). That missed our marks, but beat predicting no change between like cases. The others' mean misses were: HISS 0.36 eV (17%), r²SCAN 0.39 eV (18%). At the Si and Ge of a channel, its barriers counted from H₂ in the gas were on average 0.33 eV too low (21%), and its energies to free an H atom 0.48 eV too high (18%). Some of the measured barriers count from H₂ dissolved in the oxide, which could move that first error by 0.1 eV (6%) either way. Those are all in Si, SiGe, SiC or SiO₂, and no other material's, passivant's or step's energy was checked."}, {"for": ["+1"], "about": "Plane-wave PAW DFT, with waves that fade out about a cutoff of 510 eV and end at 561, the one k-point (¼, ¼, ¼) and 0.01 eV of Gaussian smearing. A learned potential proposed each route, and r²SCAN and HSE06 each relaxed its ends and its elastic band, unless a member's note says otherwise. The other hybrids are single points on HSE06's path, and the other functionals on r²SCAN's. Each member has its own lowest route, so the partner atoms can differ, as well as what the series changes. A route has a start and an end. Each is this route's own local minimum, with the reactants or the products side by side, and their lowest form can lie well under it. Against 10 measured activation energies of H₂'s reaction with dangling bonds and of the H's loss, with zero-point terms, HSE06 was 0.35 eV off on average (16% of their size). That missed our marks, but beat predicting no change between like cases. The others' mean misses were: HISS 0.36 eV (17%), r²SCAN 0.39 eV (18%). At the Si and Ge of a channel, its barriers counted from H₂ in the gas were on average 0.33 eV too low (21%), and its energies to free an H atom 0.48 eV too high (18%). Some of the measured barriers count from H₂ dissolved in the oxide, which could move that first error by 0.1 eV (6%) either way. Those are all in Si, SiGe, SiC or SiO₂, and no other material's, passivant's or step's energy was checked. For SiO₂ on Si(001), the HSE06 barrier for holes from Si into amorphous SiO₂, as a mean over its interfaces, is 0.74 eV (17%) under the median of 4 laboratories' measurements. For SiO₂ on Si(001), the HSE06 barrier for electrons from the valence edge of Si into amorphous SiO₂, as a mean over its interfaces, is 0.49 eV (12%) under the median of 2 laboratories' measurements."}], "members": [{"member": "no added charge", "note": "It breaks Si1–H259 and Si10–Si11. It forms Si10–H259 and Si11–H259. In r²SCAN another route's end, with the products placed otherwise, lies 0.28 eV under this one's, so the barrier from there is that much higher.", "HSE06": 0.31, "HISS": 0.38, "r²SCAN": 0.29, "RPBE": 0.25}, {"member": "+1", "note": "It breaks Si1–H259 and Si10–Si11. It forms Si10–H259 and Si11–H259. In r²SCAN another route's end, with the products placed otherwise, lies 0.19 eV under this one's, so the barrier from there is that much higher.", "HSE06": 0.36, "HISS": 0.47, "r²SCAN": 0.31}], "agreement": {"margin": 0.05, "all methods": {"on_each_member's_sign": {"agree": 2, "disagree": 0}, "on_each_pair's_order": {"agree": 0, "disagree": 0, "too_close_to_tell": 1}}, "HISS against HSE06": {"on_each_member's_sign": {"agree": 2, "disagree": 0}, "on_each_pair's_order": {"agree": 0, "disagree": 0, "too_close_to_tell": 1}, "mean_difference": 0.09, "mean_absolute_difference_as_percent_of_the_mean_size": 26.9, "mean_absolute_difference_in_changes_between_members_as_percent_of_their_mean_size": null}, "r²SCAN against HSE06": {"on_each_member's_sign": {"agree": 2, "disagree": 0}, "on_each_pair's_order": {"agree": 0, "disagree": 0, "too_close_to_tell": 1}, "mean_difference": -0.035, "mean_absolute_difference_as_percent_of_the_mean_size": 10.4, "mean_absolute_difference_in_changes_between_members_as_percent_of_their_mean_size": null}}}, {"quantity": "the top's height over the separated reactants, with the site neutral, any molecule in the gas and any carrier at the band edge of Si, in eV", "methods_and_checks": [{"for": ["no added charge"], "about": "Plane-wave PAW DFT, with waves that fade out about a cutoff of 510 eV and end at 561, the one k-point (¼, ¼, ¼) and 0.01 eV of Gaussian smearing. A learned potential proposed each route, and r²SCAN and HSE06 each relaxed its ends and its elastic band, unless a member's note says otherwise. The other hybrids are single points on HSE06's path, and the other functionals on r²SCAN's. Each member has its own lowest route, so the partner atoms can differ, as well as what the series changes. A route has a start and an end. Each is this route's own local minimum, with the reactants or the products side by side, and their lowest form can lie well under it. Against 10 measured activation energies of H₂'s reaction with dangling bonds and of the H's loss, with zero-point terms, HSE06 was 0.35 eV off on average (16% of their size). That missed our marks, but beat predicting no change between like cases. The others' mean misses were: HISS 0.36 eV (17%), r²SCAN 0.39 eV (18%). At the Si and Ge of a channel, its barriers counted from H₂ in the gas were on average 0.33 eV too low (21%), and its energies to free an H atom 0.48 eV too high (18%). Some of the measured barriers count from H₂ dissolved in the oxide, which could move that first error by 0.1 eV (6%) either way. Those are all in Si, SiGe, SiC or SiO₂, and no other material's, passivant's or step's energy was checked."}, {"for": ["+1"], "about": "Plane-wave PAW DFT, with waves that fade out about a cutoff of 510 eV and end at 561, the one k-point (¼, ¼, ¼) and 0.01 eV of Gaussian smearing. A learned potential proposed each route, and r²SCAN and HSE06 each relaxed its ends and its elastic band, unless a member's note says otherwise. The other hybrids are single points on HSE06's path, and the other functionals on r²SCAN's. Each member has its own lowest route, so the partner atoms can differ, as well as what the series changes. A route has a start and an end. Each is this route's own local minimum, with the reactants or the products side by side, and their lowest form can lie well under it. Against 10 measured activation energies of H₂'s reaction with dangling bonds and of the H's loss, with zero-point terms, HSE06 was 0.35 eV off on average (16% of their size). That missed our marks, but beat predicting no change between like cases. The others' mean misses were: HISS 0.36 eV (17%), r²SCAN 0.39 eV (18%). At the Si and Ge of a channel, its barriers counted from H₂ in the gas were on average 0.33 eV too low (21%), and its energies to free an H atom 0.48 eV too high (18%). Some of the measured barriers count from H₂ dissolved in the oxide, which could move that first error by 0.1 eV (6%) either way. Those are all in Si, SiGe, SiC or SiO₂, and no other material's, passivant's or step's energy was checked. For SiO₂ on Si(001), the HSE06 barrier for holes from Si into amorphous SiO₂, as a mean over its interfaces, is 0.74 eV (17%) under the median of 4 laboratories' measurements. For SiO₂ on Si(001), the HSE06 barrier for electrons from the valence edge of Si into amorphous SiO₂, as a mean over its interfaces, is 0.49 eV (12%) under the median of 2 laboratories' measurements."}], "members": [{"member": "no added charge", "note": "It breaks Si1–H259 and Si10–Si11. It forms Si10–H259 and Si11–H259. In r²SCAN another route's end, with the products placed otherwise, lies 0.28 eV under this one's, so the barrier from there is that much higher.", "HSE06": 2.33, "HISS": 2.58, "r²SCAN": 2.24, "RPBE": 2.1}, {"member": "+1", "note": "It breaks Si1–H259 and Si10–Si11. It forms Si10–H259 and Si11–H259. In r²SCAN another route's end, with the products placed otherwise, lies 0.19 eV under this one's, so the barrier from there is that much higher.", "HSE06": 2.18, "HISS": 2.2, "r²SCAN": 2.29}], "agreement": {"margin": 0.05, "all methods": {"on_each_member's_sign": {"agree": 2, "disagree": 0}, "on_each_pair's_order": {"agree": 0, "disagree": 0, "too_close_to_tell": 1}}, "HISS against HSE06": {"on_each_member's_sign": {"agree": 2, "disagree": 0}, "on_each_pair's_order": {"agree": 1, "disagree": 0}, "mean_difference": 0.135, "mean_absolute_difference_as_percent_of_the_mean_size": 6.0, "mean_absolute_difference_in_changes_between_members_as_percent_of_their_mean_size": 153.3}, "r²SCAN against HSE06": {"on_each_member's_sign": {"agree": 2, "disagree": 0}, "on_each_pair's_order": {"agree": 0, "disagree": 0, "too_close_to_tell": 1}, "mean_difference": 0.01, "mean_absolute_difference_as_percent_of_the_mean_size": 4.4, "mean_absolute_difference_in_changes_between_members_as_percent_of_their_mean_size": 133.3}}}]}